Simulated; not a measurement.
{"material": "amorphous Si₆₅Al₃₀Y₅ oxynitride with 55% N", "nominal_atomic_percent": {"Al": 12.34, "N": 32.38, "O": 26.49, "Si": 26.73, "Y": 2.06}, "how_its_cells_were_made": "The learned potential PET-MAD-S 1.6 cooled 6 melts of about 100 atoms (starting temperature 3700 to 4200 K) at 82 to 93 K/ps, with its pressure corrected to DFT's, to 45% of their starting temperature, and then to 300 K in a few ps. VASP, in r²SCAN+rVV10 without spin, then relaxed each glass's atoms and volume at 0 K. Springs kept the hot anions from pairing. So fast a quench leaves more disorder than a real glass has, and the composition may really crystallise or unmix.", "cell": "Number 1 of 6. One cell's values scatter about the glass's.", "atoms_in_the_cell": {"Al": 13, "N": 33, "O": 27, "Si": 27, "Y": 2}, "structure": {"method": "A learned potential's quench, last relaxed in r²SCAN+rVV10 by our DFT code.", "cubic_cell_side_angstrom": 10.561, "positions_angstrom": {"Al": [[4.57, 0.75, 8.75], [3.85, 5.73, 10.52], [9.67, 3.14, 1.32], [8.9, 9.96, 3.46], [9.69, 3.64, 4.75], [8.72, 6.35, 5.73], [4.42, 3.5, 9.37], [10.33, 9.13, 5.49], [7.88, 10.2, 8.75], [0.92, 0.95, 5.34], [0.7, 2.19, 9.76], [5.3, 2.33, 1.31], [1.26, 3.29, 6.89]], "N": [[2.58, 8.83, 0.11], [3.4, 10.08, 7.86], [7.04, 5.95, 7.77], [3.46, 3.92, 0.26], [3.29, 6.61, 1.53], [1.32, 0.54, 9.32], [2.72, 8.85, 2.98], [5.01, 7.55, 7.19], [7.08, 6.08, 3.03], [9.15, 3.94, 2.94], [0.13, 9.62, 3.79], [4.3, 2.37, 8.0], [2.17, 0.79, 4.07], [3.71, 2.2, 2.27], [9.59, 5.92, 7.98], [0.32, 3.39, 8.44], [8.54, 7.15, 10.06], [7.14, 1.55, 5.38], [0.88, 2.76, 0.9], [7.98, 3.51, 8.39], [4.55, 2.05, 5.18], [2.57, 6.33, 4.32], [4.96, 7.75, 3.95], [6.36, 0.81, 1.61], [5.59, 4.39, 6.51], [2.86, 4.09, 6.32], [7.34, 7.53, 5.43], [8.49, 2.08, 0.12], [8.24, 4.48, 5.68], [7.22, 9.03, 2.99], [5.58, 9.83, 6.29], [7.57, 8.55, 8.0], [9.95, 1.94, 5.42]], "O": [[0.61, 4.38, 5.47], [2.87, 6.58, 9.35], [9.26, 6.54, 1.77], [8.03, 9.93, 10.55], [5.9, 2.92, 10.22], [0.81, 10.07, 6.57], [5.69, 5.99, 0.71], [4.76, 5.18, 8.9], [4.99, 0.18, 3.77], [4.62, 4.99, 3.16], [3.81, 0.72, 10.38], [1.58, 0.16, 1.49], [1.62, 6.34, 6.81], [8.98, 0.64, 2.26], [8.76, 10.03, 5.3], [6.54, 0.9, 8.94], [2.1, 4.34, 2.63], [0.68, 6.74, 0.17], [2.98, 8.67, 5.66], [8.76, 0.63, 7.61], [0.83, 8.07, 8.58], [9.53, 4.66, 10.45], [9.99, 7.66, 6.34], [6.33, 3.65, 2.08], [1.81, 1.61, 6.81], [9.57, 6.3, 4.23], [4.99, 8.99, 1.45]], "Si": [[9.54, 4.31, 8.76], [7.97, 0.7, 1.01], [4.25, 3.18, 6.53], [7.28, 4.39, 7.08], [3.4, 8.29, 1.54], [6.52, 8.37, 6.65], [1.77, 7.59, 9.86], [7.29, 2.38, 9.49], [2.34, 10.53, 0.04], [8.81, 5.61, 3.01], [3.66, 1.47, 3.76], [5.7, 0.7, 5.35], [8.64, 1.0, 6.03], [2.45, 3.22, 1.46], [9.73, 6.29, 0.25], [3.09, 5.6, 2.86], [2.01, 5.35, 5.58], [0.34, 6.95, 7.51], [5.87, 5.22, 2.13], [1.57, 10.11, 3.01], [6.57, 7.59, 3.94], [4.09, 8.98, 6.8], [5.84, 10.01, 2.48], [1.83, 0.2, 7.73], [8.15, 7.01, 8.48], [5.34, 5.91, 7.56], [3.37, 7.9, 4.27]], "Y": [[6.54, 3.54, 4.37], [7.1, 7.81, 0.94]]}}, "density": {"method": "The volume that VASP's r²SCAN+rVV10 gave after the learned potential's quench.", "known_error": "It was 4% from the measured density (root mean square) in 45 oxide glasses and dense films.", "g_per_cm3": 3.07}, "thermal_conductivity": {"method": "Calculated by the harmonic theory of Allen and Feldman, in r²SCAN+rVV10 without spin, by our plane-wave PAW DFT code. That relaxed the cell's atoms again at its volume, to 0.003 eV/Å, and found its force constants by perturbation theory, at 500 eV and Γ. They were interpolated to 4×4×4 wavevectors, with the long-ranged forces of the Born charges. A mode's diffusivity sums its couplings to the others by the heat flux, and we gave that sum's delta function a Gaussian's standard deviation of 1.6 meV, which is four spacings of the lower half of the modes. The modes have Bose–Einstein statistics, and the structure is frozen at every temperature. Anharmonicity, the long free paths of sound waves, any electrons' heat and a film's interfaces are left out.", "known_error": "It usually reads low, and it failed its check on films. For about 55 bulk oxide glasses at room temperature, it gave a median 0.8 of the measured value, and 0.65 to 1.1 for eight in ten. About a quarter of those were measured as diffusivities, which we multiplied by our own heat capacities. For 19 oxide and nitride films the median was 0.8 too, but that range was 0.5 to 1.6, and it predicted the changes between one laboratory's films no better than assuming none. In–Zn and In–Ga–Zn oxides read 0.45 to 0.75, and no oxide of Hf or Zr could be checked. Other temperatures are nearly unchecked, and the cold values can be much lower still, as Si₃N₄'s was at 100 K.", "at_300_k_w_per_m_k": 1.24, "along_x_y_and_z_at_300_k_w_per_m_k": [1.17, 1.25, 1.31], "by_temperature_w_per_m_k": {"100 K": 0.477, "150 K": 0.756, "200 K": 0.967, "250 K": 1.12, "300 K": 1.24, "400 K": 1.4, "500 K": 1.49, "600 K": 1.55}}, "dielectric_response": {"method": "Perturbation theory in r²SCAN+rVV10 by our DFT code, on a shifted 2×2×2 mesh, with the ions' part from the harmonic modes at Γ. One soft mode can dominate that part in a cell.", "known_error": "These weren't themselves checked against measurements. In 356 oxide cells both constants were a median 2% above those of a method in VASP, whose static constant erred by about 25% against measured oxides. That one was 1.6 to 1.8 times too high for five of nine films with much La or Zr, and only 0.4 to 0.6 of the four highest measured constants, those of Nb₂O₅, SrTa₂O₆, LaLuO₃ and a bismuth borate.", "electronic_dielectric_constant": 3.48, "static_dielectric_constant": 9.16, "mean_born_charges_e": {"Al": 2.81, "N": -2.35, "O": -1.96, "Si": 3.22, "Y": 3.51}}, "run_times": ["r²SCAN+rVV10 relaxation, perturbation theory with a field and Allen–Feldman sums in our DFT code (102 atoms): 403 s on 16 vCPUs (AMD EPYC)."]}